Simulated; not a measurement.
{"material": "rock-salt SrO with 2 Ba for Sr in 16 formula units, with its cations in a quasi-random order, stress-free", "wanted": "its energy against competing phases", "series": ["rock-salt MO with 2 Ba for M in 16 formula units, with its cations in a quasi-random order, stress-free: M changes", "rock-salt SrO with 2 M for Sr in 16 formula units, with its cations in a quasi-random order, stress-free: M changes", "rock-salt SrO with n times 1 Ba for Sr, with its cations in a quasi-random order, stress-free: the share changes"], "method": "Plane-wave PAW DFT in VASP 6.6.1 (a patched build, r10), at 0 K and without spin, in a neutral periodic cell, Sr₁₄Ba₂O₁₆. It has a cutoff of 600 eV, mostly the GW potentials, a correction for Pulay stress, and 16 k-points, moved a quarter of a step off Γ. Its cations' order is the one in that cell whose pair correlations are nearest to a random alloy's. The learned potential PET-MAD searched for distortions from 34 shaken starts, and PBEsol relaxed its lowest minimum. Each functional relaxed the atoms and the lattice itself, and went on downhill wherever a vibration at Γ was unstable, alone or with a strain, whose stiffness was taken from the learned potential. So only distortions with this cell's period were tried. Each other phase has its own search and relaxations, in a cell and on a k-mesh of its own. HSE06's energies are for the r²SCAN+rVV10 structures, as PBEsol's on a fine k-mesh plus the hybrid's change from it on a coarse one.", "definitions": "A formula unit is that of the undoped host, SrO, with its share of any added or missing atoms. Energies have no zero-point or thermal part, and no surfaces. A cell's framework is the bonds of the cations on Sr's sites, up to 1.3 times each one's mean length. The cell counts as its phase while it keeps most of the ideal framework's bonds, gains few others, and keeps roughly its shape, so it may be tilted, distorted, or rebuilt around a dopant. Coordinations are Hoppe's effective ones. Other compounds of these elements, which weren't tried, may lie lower.", "known_errors": ["Against measurements, where the first method is judged by marks that were set beforehand.", "Whether (Be,Mg)O films grow as rock salt or as wurtzite, in r²SCAN+rVV10, PBEsol, the LDA and HSE06: it's right in 2, 2, 2 and 2 of 2 (mark 100%). That passes.", "No energy of splitting has a check against measurements.", "In four cases, finer k-meshes moved these energies by up to 1.5 meV per formula unit (6% of that difference), and HSE06's by up to 4 meV (1% of that one).", "A doped cell is one arrangement, and not an average over them. So the arrangement, and the cell's shape, can decide the sign of a change, and of a trend with the share.", "The learned potential slightly favours polar forms. Of the first 135 cells that were searched again from another seed, two ended lower, by 1 and 4 meV per formula unit. "], "a_formula_unit_could_split_into": {"rock-salt SrO": 0.875, "rock-salt BaO": 0.125}, "its energy over the compounds into which it could split, in meV per formula unit": {"r²SCAN+rVV10": 26.4, "PBEsol": 23.1, "LDA": 25.3, "HSE06": 26.1, "methods_agree_on_the_sign": "yes"}, "each_phase_in_r²SCAN+rVV10": {"rock-salt": {"space_group": "Fmmm", "a_b_c_A": [5.193, 5.193, 5.193], "volume_per_formula_unit_A3": 35.01, "mean_bond_A_and_coordination": {"Ba": [2.674, 6.0], "Sr": [2.584, 6.0]}, "framework's_bonds": {"ideal": 96, "lost": 0, "new": 0}, "largest_shift_from_an_ideal_site_A": 0.12, "HSE06_gap_eV": 4.44}, "rock-salt SrO": {"space_group": "Fm-3m", "a_b_c_A": [5.142, 5.142, 5.142], "volume_per_formula_unit_A3": 33.99, "mean_bond_A_and_coordination": {"Sr": [2.571, 6.0]}, "framework's_bonds": {"ideal": 48, "lost": 0, "new": 0}, "largest_shift_from_an_ideal_site_A": 0.0, "HSE06_gap_eV": 4.81}, "rock-salt BaO": {"space_group": "Fm-3m", "a_b_c_A": [5.521, 5.521, 5.521], "volume_per_formula_unit_A3": 42.08, "mean_bond_A_and_coordination": {"Ba": [2.761, 6.0]}, "framework's_bonds": {"ideal": 48, "lost": 0, "new": 0}, "largest_shift_from_an_ideal_site_A": 0.0, "HSE06_gap_eV": 3.31}}, "run_times": ["a search with the learned potential PET-MAD, 3 runs (16 to 32 atoms): 40 to 52 s each on 16 vCPUs (AMD EPYC, Intel Xeon).", "PBEsol relaxation in VASP, 2 runs (32 atoms): 453 to 523 s each on 32 vCPUs (AMD EPYC, Intel Xeon).", "PBEsol forces on displaced atoms in VASP, 3 runs (32 atoms): 1,207 to 1,732 s each on 32 vCPUs (AMD EPYC, Intel Xeon).", "r²SCAN+rVV10 relaxation in VASP (32 atoms): 1,918 s on 32 vCPUs (AMD EPYC).", "PBEsol permittivity and Born charges by perturbation theory in VASP, 2 runs (32 atoms): 2,693 to 4,846 s each on 32 vCPUs (AMD EPYC, Intel Xeon).", "r²SCAN+rVV10 forces on displaced atoms in VASP, 5 runs (32 atoms): 1,274 to 2,634 s each on 32 vCPUs (AMD EPYC, Intel Xeon).", "r²SCAN+rVV10 relaxation under constant forces in VASP (32 atoms): 1,214 s on 32 vCPUs (AMD EPYC).", "r²SCAN+rVV10 levels on a fine mesh in VASP (32 atoms): 629 s on 32 vCPUs (AMD EPYC).", "PBEsol relaxation under constant forces in VASP (32 atoms): 442 s on 32 vCPUs (Intel Xeon).", "PBEsol levels on a fine mesh in VASP, 2 runs (32 atoms): 425 to 924 s each on 32 vCPUs (AMD EPYC).", "LDA relaxation in VASP (32 atoms): 602 s on 32 vCPUs (AMD EPYC).", "LDA forces on displaced atoms in VASP, 2 runs (32 atoms): 309 to 1,372 s each on 32 vCPUs (AMD EPYC, Intel Xeon).", "LDA permittivity and Born charges by perturbation theory in VASP (32 atoms): 2,700 s on 32 vCPUs (Intel Xeon).", "LDA relaxation under constant forces in VASP (32 atoms): 734 s on 32 vCPUs (Intel Xeon).", "LDA levels on a fine mesh in VASP (32 atoms): 838 s on 32 vCPUs (AMD EPYC).", "HSE06 single point in VASP, 3 runs (16 to 32 atoms): 338 to 1,794 s each on 32 vCPUs (AMD EPYC).", "dielectric-dependent hybrid single point in VASP (32 atoms): 2,008 s on 32 vCPUs (AMD EPYC).", "PBEsol relaxation in VASP, 4 runs (16 atoms): 122 to 214 s each on 16 vCPUs (AMD EPYC).", "PBEsol forces on displaced atoms in VASP, 2 runs (16 atoms): 356 to 486 s each on 16 vCPUs (AMD EPYC).", "r²SCAN+rVV10 relaxation in VASP, 2 runs (16 atoms): 925 to 1,218 s each on 16 vCPUs (AMD EPYC).", "PBEsol permittivity and Born charges by perturbation theory in VASP, 2 runs (16 atoms): 752 to 1,070 s each on 16 vCPUs (AMD EPYC).", "r²SCAN+rVV10 forces on displaced atoms in VASP, 3 runs (16 atoms): 663 to 1,448 s each on 16 vCPUs (AMD EPYC).", "LDA relaxation in VASP, 2 runs (16 atoms): 287 to 299 s each on 16 vCPUs (AMD EPYC).", "LDA forces on displaced atoms in VASP, 2 runs (16 atoms): 158 to 439 s each on 16 vCPUs (AMD EPYC, Intel Xeon).", "PBEsol levels on a fine mesh in VASP, 2 runs (16 atoms): 141 to 188 s each on 16 vCPUs (AMD EPYC, Intel Xeon)."]}